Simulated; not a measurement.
{"step": "Ni(Me-amd)* → Ni(CH3NC(CH2)NCH3)* + H*", "abbreviations": {"Me-amd": "N,N'-dimethylacetamidinate, C4H9N2"}, "face": "NiSi₂(111)", "about": "Part of a network of reactions for the thermal atomic layer deposition of NiSi2 on itself. The slab was cut from the crystal at rev-vdW-DF2's lattice (a = 5.437 Å), and is 10.9 Å thick, with its lowest 50% of atoms held and Si outermost. In rev-vdW-DF2 it had the lowest surface energy of 18 endings of 9 low-index faces that aren't polar, each in its smallest cell, at chemical potentials midway between those of the film's equilibria with its two neighbouring solids. In rev-vdW-DF2's tests of this slab with Cl, CO and an adatom, a finer k-mesh than the energies' moved an energy of adsorption by up to 0.02 eV (2.5%), a wider cell (where the site was the same) by 0.009 eV (1.1%), and more held layers by 0.01 eV (1.2%), where the percentages are of those energies' mean size.", "method": "Plane-wave PAW DFT in our DFT code. rev-vdW-DF2 made the structures and vibrations, from starts that learned potentials proposed, and r²SCAN+rVV10, optB88-vdW and RPBE are single points on those structures. optB88-vdW is close kin to rev-vdW-DF2, so their agreement shows little, and RPBE has no dispersion, so it binds large fragments too weakly. A star marks what is adsorbed. Each fragment is alone in its cell on a clean face, where a film that grows is crowded and rough. Energies are electronic, with no zero-point energy unless they say so. The slab is Ni36Si72, with its lowest 54 atoms held, in a cell of 1.15 nm² by 30 Å, with a dipole correction. Its k-mesh is 2×2 shifted for structures and 3×3 shifted for energies, which are extrapolated from a Gaussian smearing of 0.2 eV. Each energy had a search for lower electronic states. rev-vdW-DF2's also tested for a magnet, and the other methods have spin only where it found one. Wavenumbers are with the slab held still, so by the reduced mass the stretch of a bond to one of its atoms is too low, by up to about half where that atom is much the lighter. Reactants and products are each at their lowest found, and apart, from runs that aren't among those timed here. Atoms count as bonded within 1.22 times the sum of their covalent radii plus 0.1 Å, and hollows of different stacking aren't told apart.", "search": "The learned potential PET-MAD began 18 scans and 40 guesses with the bonds half made, and refined the lowest, which it also tried at 24 other places. Another learned potential climbed from 32 copies of the lowest tops. DFT tried 1 of the lowest paths, and a lower one may exist. Moves between sites and conformers are taken to be faster than the step. One calculator jumped between all these structures, which is the likely cause of any warning on its trajectory's energy.", "known_errors": ["Against 15 barriers of small molecules on Ru, Rh, Ir and NiAl, derived from measurements (three are those of functionals that match molecular beams, one of them RPBE), the mean absolute error was 0.41 eV (46% of the mean size) in rev-vdW-DF2, 0.50 (55%) in r²SCAN+rVV10, 0.35 (39%) in optB88-vdW and 0.16 (18%) in RPBE. On average rev-vdW-DF2 put the 7 from the gas 0.56 eV (77%) too low, the 5 splittings on the surface 0.29 eV (31%) too low and the 3 recombinations 0.28 eV (22%) too high. In rev-vdW-DF2, 29 differences between them of over 0.2 eV (0.87 on average) were 58% off, and 86% had the right sign. So rev-vdW-DF2 missed our pass mark (0.2 eV and 25%, with differences under 50% off and 85% right in sign). RPBE met it. Trends between faces are barely tested. No measured case had a halogen, a precursor or a large ligand, or was on Mo or a silicide.", "In all 26 whole reactions that were checked against tabulated enthalpies (of metal halides, carbonyls and RuO₄), all four methods put the way from the gaseous precursor to the film too far uphill, by a mean 1.6 to 1.9 eV a molecule (47% to 57% of the mean size). Their spread doesn't show this error, and how it's shared among the steps is unknown.", "A random 162 steps were searched again on PET-MAD alone, about three times as hard and from another seed. In rev-vdW-DF2 its top was over 0.1 eV lower (about 14% of a typical barrier) in 24, and that much higher in 11. Only 10 of the lower ones were converged saddles that lead to the products, and those were at most 0.5 eV lower.", "As a test of the program alone, VASP made r²SCAN+rVV10 single points on the same structures for 1099 steps of smaller fragments without spin. Its barriers differed from our DFT code's by a mean 0.004 eV (0.6% of their mean size), and by at most 0.03."], "outcome": "The top is a saddle that was converged on DFT's forces, with a negative curvature along its mode. DFT relaxations from its two sides gave the structures before and after it. Those could stop at 0.05 eV/Å, so either may be a shelf and no true minimum.", "top_above_the_reactants_eV": {"rev-vdW-DF2": 1.49, "r²SCAN+rVV10": 1.57, "optB88-vdW": 1.49, "RPBE": 1.75, "range": "0.26 eV, 17% of their mean size (0.08 eV without RPBE)"}, "reaction_energy_eV": {"rev-vdW-DF2": 0.93, "r²SCAN+rVV10": 0.93, "optB88-vdW": 0.92, "RPBE": 1.25, "range": "0.33 eV, 33% of their mean size (0.01 eV without RPBE)", "signs": "agree"}, "rates": {"about": "By transition-state theory, at kT/h over the highest in free energy of the top and the two sides, with no tunnelling, diffusion or count of equivalent paths. Where two fragments meet, a constant is per site, and is to be multiplied by both coverages. The adsorbate's atoms vibrate harmonically on a rigid slab, with imaginary modes and those under 50 cm⁻¹ raised to that, which understates the entropy of what is loosely bound.", "°C": [200, 300, 400], "forward": {"rev-vdW-DF2_zero_point_change_to_the_top_eV": -0.19, "rev-vdW-DF2_prefactor_over_the_top_at_300_°C_per_s": "5.2e+11", "log10_rate_constant_per_s": {"rev-vdW-DF2": [-2.2, 0.3, 2.0], "r²SCAN+rVV10": [-2.9, -0.4, 1.5], "optB88-vdW": [-2.1, 0.3, 2.0], "RPBE": [-4.9, -2.0, 0.1], "range": [2.8, 2.3, 1.9], "range_without_RPBE": [0.8, 0.7, 0.5]}}, "backward": {"rev-vdW-DF2_zero_point_change_to_the_top_eV": -0.05, "rev-vdW-DF2_prefactor_over_the_top_at_300_°C_per_s": "4.2e+12", "log10_rate_constant_per_s": {"rev-vdW-DF2": [7.1, 8.1, 8.8], "r²SCAN+rVV10": [6.3, 7.4, 8.2], "optB88-vdW": [7.0, 8.0, 8.7], "RPBE": [7.8, 8.7, 9.3], "range": [1.5, 1.3, 1.1], "range_without_RPBE": [0.8, 0.7, 0.6]}}}, "in_rev-vdW-DF2": {"apart": {"Ni(Me-amd)*": "Ni to 3 Ni and 4 Si; N to 1 Si", "Ni(CH3NC(CH2)NCH3)*": "Ni to 3 Ni and 4 Si; C to 1 Si; N to 1 Si", "H*": "H to 1 Si"}, "along_the_path": {"before": {"eV_against_the_top_on_the_structures_mesh": -1.49, "parting_C8–H11_Å": 1.1, "bonded": "Ni to 3 Ni and 4 Si; N to 1 Si"}, "top": {"eV_against_the_top_on_the_structures_mesh": 0.0, "parting_C8–H11_Å": 1.91, "bonded": "Ni to 3 Ni and 4 Si; N to 1 Si; H to 1 Si"}, "after": {"eV_against_the_top_on_the_structures_mesh": -0.18, "parting_C8–H11_Å": 4.12, "bonded": "Ni to 3 Ni and 4 Si; N to 1 Si; H to 1 Si"}}, "at_the_top": {"bonds_to_the_slab_Å": {"Ni1–Si(s)": [2.26, 2.3, 2.31, 2.37], "Ni1–Ni(s)": [2.61, 2.61, 2.63], "N6–Si(s)": [1.77], "H11–Si(s)": [1.61]}, "own_bonds_Å": {"C2–N6": 1.46, "N6–C7": 1.41, "C7–C8": 1.4, "Ni1–N12": 1.92, "C7–N12": 1.35, "N12–C13": 1.46}, "bader_charge_e": -1.39, "bader_charges_e": {"Ni1": -0.05, "C2": 0.34, "N6": -1.42, "C7": 0.83, "C8": -0.09, "N12": -1.04, "C13": 0.33}, "work_function_eV": {"clean": 4.74, "with_it": 4.25}, "d_band_centre_of_the_bonded_atoms_when_clean_eV": -2.67, "largest_move_of_a_slab_atom_Å": 0.29, "wavenumbers_cm-1": "291i 76 96 107 157 168 201 215 226 247 272 290 317 392 398 472 515 569 635 680 740 788 886 948 1028 1069 1090 1119 1140 1163 1184 1316 1371 1404 1409 1421 1437 1442 1452 1491 2870 2875 2947 2965 3011 3022 3088 3173", "structure_Å": "Ni1 0.00 0.00 0.64; C2 -3.55 1.68 2.68; H3 -4.54 1.20 2.61; H4 -3.27 1.77 3.74; H5 -3.64 2.68 2.25; N6 -2.51 0.94 1.96; C7 -2.00 -0.21 2.59; C8 -2.88 -1.07 3.25; H9 -3.89 -0.75 3.50; H10 -2.51 -1.95 3.78; H11 -3.48 -1.88 1.63; N12 -0.69 -0.46 2.38; C13 -0.10 -1.59 3.09; H14 -0.54 -2.57 2.80; H15 0.97 -1.62 2.89; H16 -0.25 -1.47 4.18; Si(s) 0.00 0.06 -1.61; Ni(s) -1.90 -1.04 -0.84; Ni(s) 1.93 -1.05 -0.76; Ni(s) -0.04 2.26 -0.68; Si(s) 0.01 -2.18 -0.08; Si(s) -2.03 1.16 0.27; Si(s) 1.92 1.17 0.11; Si(s) -3.81 -2.13 0.07"}}, "run_times": ["a search for a fragment's poses with the learned potential PET-MAD (124 atoms): 2,072 s on 16 vCPUs (Intel Xeon).", "a search for a step's saddles with the learned potential PET-MAD (124 atoms): 2,211 s on 16 vCPUs (AMD EPYC).", "rev-vdW-DF2 search for a saddle and its ends in our DFT code, with the learned potential PET-MAD choosing the steps (124 atoms): 5,578 s on 16 vCPUs (Intel Xeon).", "rev-vdW-DF2 relaxation of a slab in our DFT code (108 atoms): 33 s on 16 vCPUs (AMD EPYC).", "rev-vdW-DF2 single point on a slab in our DFT code, with a search for lower electronic states, 3 runs (108 to 124 atoms): 26 to 443 s each on 16 vCPUs (AMD EPYC).", "r²SCAN+rVV10 single point on a slab in our DFT code, with a search for lower electronic states, 2 runs (108 to 124 atoms): 154 to 405 s each on 16 vCPUs (AMD EPYC, Intel Xeon).", "optB88-vdW single point on a slab in our DFT code, with a search for lower electronic states, 2 runs (108 to 124 atoms): 47 to 53 s each on 16 vCPUs (AMD EPYC).", "RPBE single point on a slab in our DFT code, with a search for lower electronic states, 2 runs (108 to 124 atoms): 34 to 48 s each on 16 vCPUs (AMD EPYC).", "searches for saddles and their ends with a learned potential, and not DFT (124 atoms): 20 s on one shared H100.", "rev-vdW-DF2 force constants of an adsorbate by finite differences in our DFT code, 3 runs (124 atoms): 549 to 1,038 s each on 16 vCPUs (AMD EPYC, Intel Xeon)."]}